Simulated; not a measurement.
{"formula": "Sc4GeTe4", "space_group": "C2/m", "property": "lattice thermal conductivity", "of": {"temperature_K": 300}, "method": {"name": "the phonons' Boltzmann equation with three-phonon, four-phonon and isotope scattering but none by electrons, and wave-like tunnelling between branches, on forces from r²SCAN+rVV10", "program": "The DFT code, phono3py 4.13 and FourPhonon 1.3, with our own scripts for the force constants", "known_error": "In our test of r²SCAN near 300 K on 44 crystals that are bonded in three dimensions, it lay typically 13% above single crystals' measured values and 50% above polycrystals', and one in ten was off by a factor of 2. None of those was a metal or a magnet, or held hydrogen."}, "notes": ["The crystal is taken as perfectly ordered, and any mixing of its elements on one kind of site, as in a solid solution, would usually lower the conductivity, and greatly if their masses differ widely.", "The conductivity is a mean over directions, for the perfect lattice as it is at 0 K, whether or not that survives to this temperature.", "The force constants were fitted to the forces in 158 randomly displaced supercells, without the long-range forces of Born charges, which need a gap.", "The strongest bonds set the cubic forces' share, which says little of a loosely held atom.", "The carriers' medians are weighted by the heat that each mode carries, and that of the free path needn't be the product of the other two. These medians follow whichever modes still carry the heat, so more scattering can raise them.", "Branches are counted from the lowest at each wavevector.", "The phonons' mesh has 1,050 wavevectors, and a listed mode's share of the heat is that of all its equivalent wavevectors together. The modes nearest Γ also stand for the longer waves that the mesh misses, so their shares, and those of the lowest frequencies, depend on the mesh.", "Tunnelling between branches is in the conductivity, and is left out of the shares of the heat and of the medians.", "The grains' walls are taken to scatter every phonon. The values by axis within one grain have the bulk crystal's tunnelling.", "An element's sites are numbered in the order in which the structure lists them.", "The heat capacity and the diffusivity too are the vibrations' alone.", "The supercells' electrons are smeared by 0.2 eV, which weakens any anomaly that comes from the Fermi surface.", "Wavevectors q are in the reciprocal axes of the conventional cell.", "The values leave out spin–orbit coupling."], "values": {"conductivity_W_per_m_K": 5.3, "conductivity_by_axis_W_per_m_K": {"a": 4.4, "b": 7.0, "c": 4.4}, "isotopically_pure_conductivity_W_per_m_K": 5.4, "conductivity_in_100_nm_grains_W_per_m_K": 3.1, "conductivity_by_axis_within_one_100_nm_grain_W_per_m_K": {"a": 2.5, "b": 4.1, "c": 2.3}, "frequency_below_which_heat_is_carried_in_100_nm_grains_cm-1": {"50%": 60, "90%": 128}, "percent_of_heat_by_the_lowest_three_branches_in_100_nm_grains": 63, "lattice_thermal_diffusivity_mm2_per_s": 3.5, "isochoric_heat_capacity_MJ_per_m3_K": 1.49, "heat_carriers": {"median_free_path_nm": 61, "median_speed_km_per_s": 2.1, "median_lifetime_ps": 25, "percent_of_heat_capacity_that_carries_half_the_heat": 1.2}, "frequency_below_which_heat_is_carried_cm-1": {"50%": 44, "90%": 102}, "percent_of_heat_by_frequency_cm-1": {"0 to 20": 17, "20 to 40": 29, "40 to 60": 22, "60 to 80": 17, "80 to 100": 5, "100 to 120": 4, "120 to 140": 2, "over 140": 5}, "percent_of_heat_by_branch": {"1": 37, "2": 20, "3": 20, "4": 5, "5": 3, "6": 2, "7 to 27": 13}, "modes_that_carry_the_most_heat": [{"branch": 1, "at": "q = (0, 1/15, 0)", "equivalent_wavevectors": 2, "frequency_cm-1": 13, "speed_km_per_s": 2.4, "lifetime_ps": 500, "percent_of_heat": 3.5}, {"branch": 2, "at": "q = (1/5, 1/15, −1/7)", "equivalent_wavevectors": 4, "frequency_cm-1": 18, "speed_km_per_s": 2.2, "lifetime_ps": 310, "percent_of_heat": 3.2}, {"branch": 1, "at": "q = (1/5, 0, −1/7)", "equivalent_wavevectors": 2, "frequency_cm-1": 13, "speed_km_per_s": 2.4, "lifetime_ps": 400, "percent_of_heat": 2.6}, {"branch": 1, "at": "q = (1/5, 1/15, −1/7)", "equivalent_wavevectors": 4, "frequency_cm-1": 18, "speed_km_per_s": 2.2, "lifetime_ps": 250, "percent_of_heat": 2.6}, {"branch": 3, "at": "q = (0, 1/15, 0)", "equivalent_wavevectors": 2, "frequency_cm-1": 24, "speed_km_per_s": 4.3, "lifetime_ps": 68, "percent_of_heat": 1.6}, {"branch": 3, "at": "q = (0, 1/15, 1/7)", "equivalent_wavevectors": 4, "frequency_cm-1": 32, "speed_km_per_s": 4.0, "lifetime_ps": 47, "percent_of_heat": 1.5}, {"branch": 3, "at": "q = (1/5, 0, −1/7)", "equivalent_wavevectors": 2, "frequency_cm-1": 22, "speed_km_per_s": 3.9, "lifetime_ps": 78, "percent_of_heat": 1.4}, {"branch": 3, "at": "q = (1/5, 0, 0)", "equivalent_wavevectors": 2, "frequency_cm-1": 24, "speed_km_per_s": 4.4, "lifetime_ps": 56, "percent_of_heat": 1.2}], "heat_capacity_weighted_anharmonic_linewidth_percent_of_frequency": 1.0, "cubic_forces_at_classical_thermal_displacements_percent_of_harmonic": 18, "four_phonon_percent_of_heat_carrying_phonons_scattering": 5, "tunnelling_percent_of_conductivity": 2}, "structure": {"cell": {"a": 13.596, "b": 4.059, "c": 10.013, "beta": 120.19}, "sites": [["Sc", "4i", 0.1911, 0, 0.2891], ["Sc", "4i", 0.4105, 0, 0.0923], ["Ge", "2a", 0, 0, 0], ["Te", "4i", 0.1949, 0, 0.799], ["Te", "4i", 0.3987, 0, 0.5968]], "relaxed_in": "r²SCAN+rVV10", "starting_structure": "a calculated one from the Alexandria database"}, "ground_state": {"method": "r²SCAN+rVV10", "program": "dft", "energy_above_hull_meV_per_atom": 3, "magnetic_order": "none"}, "notes_on_the_results": {"notes": ["In r²SCAN+rVV10 the crystal has no gap, or one of under 0.1 eV. Heat that electrons carry, which is most of a good metal's, is left out, and so is their scattering of phonons. In our test, InAs, InSb and black phosphorus, whose calculated gaps are under 0.1 eV, came within 13% of their measured conductivities. Cu, TiC and θ-TaN came within 15% of the lattice's part in published calculations that have that scattering, but W was 4 times as high. Al was about 2 to 3.5 times as high as published even without it. TiN, HfN, TaC and NbC, which were checked for their high values, were 4 to 9 times as high as published lattice parts.", "The conductivity would be 5% higher without four-phonon scattering, and 1% lower in the relaxation-time approximation.", "Our own correction for the longest sound waves, which phono3py's mesh samples poorly, gives 11% of the conductivity.", "Tunnelling isn't calculated again for the mean values without four-phonon scattering, with one isotope of each element and in grains, but is held at 0.12 W/(m K).", "By the fitted force constants, the lowest optical mode at Γ is 67 cm⁻¹, moving the atoms mostly along b, with 86% of its kinetic energy on Te (63% on Te2 and 22% on Te1) and 14% on Sc (13% on Sc1); and the lowest mode of the waves that double the cell, at q = (0, 0, 1/2), is 38 cm⁻¹, moving the atoms mostly along b, with 61% of its kinetic energy on Te (39% on Te1 and 22% on Te2), 26% on Sc (16% on Sc2) and 13% on Ge. Under 40 cm⁻¹ the fit can be off by tens of cm⁻¹, and can hide a weak instability.", "A separate calculation of its harmonic spectrum, by frozen waves, found no imaginary mode at its own wavevectors.", "The remaining notes are on the crystal's structure and ground state.", "Spin–orbit coupling takes the ground state's density of states at the Fermi level from 0.09 to 0.12 per eV per atom."]}, "run_times": {"this_property": ["Drawing of randomly displaced supercells: 1 s on 4 vCPUs (AMD EPYC).", "r²SCAN+rVV10 single point, 162 runs: from 14 s (27 atoms, 24 k-points) to 74 s (45 atoms, 24 k-points) on 16 vCPUs (AMD EPYC), summing to 86 min.", "phono3py and FourPhonon, phonon Boltzmann transport with three-phonon scattering and randomly sampled four-phonon processes, after a fit of force constants to given forces (9 atoms, 1,050 three-phonon q-points): 5.9 min on 16 vCPUs (AMD EPYC).", "Together these used 24 vCPU-hours."]}}